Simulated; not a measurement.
{"formula": "Mn3Ru", "space_group": "Cmcm", "property": "a calculation that gave no result", "of": {"calculation": "magnetocrystalline anisotropy", "settings": {"functional": "r2SCAN", "self-consistent": false}}, "method": {"name": "magnetocrystalline anisotropy, for the crystal as relaxed in r²SCAN", "program": "dft"}, "notes": ["The remaining notes are on the crystal's structure and ground state.", "r²SCAN can give a metal moments that are too large, or that the real one lacks, and can choose the wrong order.", "r²SCAN's large moments on Mn made several metals' volumes over 5% too large in our tests."], "caution": "The crystal's structure or ground state is in some doubt; see the notes after the results.", "structure": {"cell": {"a": 5.679, "b": 8.98, "c": 4.354}, "sites": [["Mn", "4c", 0, 0.1618, 0.25], ["Mn", "8g", 0.2438, 0.8989, 0.25], ["Ru", "4c", 0, 0.6404, 0.25]], "relaxed_in": "r²SCAN", "starting_structure": "a calculated one, made by putting other elements into a structure from the Materials Project or the Crystallography Open Database and relaxing it with the learned potential PET-OMat"}, "ground_state": {"method": "r²SCAN", "program": "dft", "energy_above_hull_meV_per_atom": 19, "magnetic_order": "ferrimagnetic"}, "notes_on_the_results": {"notes": ["The anisotropy is not settled, since the spins' response to spin–orbit coupling comes out unstable. An unstable response may be the method's fault, or the calculated collinear order may be no minimum.", "The remaining notes are on the crystal's structure and ground state.", "The crystal's relaxation began in space group P6_3/mmc with 8 atoms in the primitive cell, and didn't keep that symmetry.", "The crystal lies 19 meV per atom above another structure of this formula, one from our own calculations in space group P4/mmm.", "A non-collinear magnetic order, of which none was calculated, is likely to be lower."]}, "run_times": {"this_calculation": ["r²SCAN single point with force-theorem magnetic anisotropy, stopped by an error, 3 runs (8 atoms, 441 k-points, spin-polarised): 32 to 63 s each on 16 vCPUs (AMD EPYC), summing to 2.1 min."]}}